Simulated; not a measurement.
{"formula": "Sr2GeS8O28", "space_group": "P2_1/c", "property": "point defect", "of": {"defect": "Ge vacancy"}, "method": {"name": "r²SCAN supercell at one k-point, searched from several starting structures in PBEsol, corrected for its size, and set against HSE06's band edges", "program": "VASP 6.6.1, with our DFT code for the band edges and the permittivity, and pydefect 0.10.1 for the correction"}, "notes": ["Charges from +2 to −4 were calculated, in a supercell of 156 atoms whose images lie 13.4 Å apart. There, at one mean-value k-point, away from Γ, VASP relaxed 55 defect structures with PBEsol, and then, with r²SCAN, the best at each charge that the defect held. A relaxation stops, often at its first step in the second functional, once it is predicted to gain under 4 meV more in the first or 8 meV in the second, and that gain is counted. One that runs out of steps may have up to 50 meV left. The size correction (after Kumagai and Oba) uses a static permittivity of 4.8 to 6.0 by axis.", "Each charge's spin was chosen at a k-point that splits degenerate levels, and in PBEsol unless another came close there, so a higher one may be the true one. Only the nearest neighbours are listed, so longer bonds may be left out.", "The remaining notes are on the crystal's structure and ground state.", "The gap in r²SCAN is typically 20 to 30% too narrow, by our tests."], "caution": "Some of these results are doubtful; see the notes after them.", "values": {"stable_charges": null, "transition_levels": null, "formation_energy_with_fermi_level_at_valence_band_top_eV": null, "formation_energy_with_fermi_level_in_mid_gap_eV": null}, "structure": {"cell": {"a": 7.005, "b": 13.101, "c": 13.39, "beta": 114.04}, "sites": [["Sr", "4e", 0.3555, 0.1359, 0.6589], ["Ge", "2a", 0, 0, 0], ["S", "4e", 0.1246, 0.7201, 0.5883], ["S", "4e", 0.1853, 0.5284, 0.895], ["S", "4e", 0.2654, 0.0833, 0.2291], ["S", "4e", 0.2801, 0.1505, 0.9397], ["O", "4e", 0.0354, 0.6972, 0.0147], ["O", "4e", 0.0368, 0.0431, 0.6578], ["O", "4e", 0.0439, 0.1865, 0.8614], ["O", "4e", 0.081, 0.0223, 0.1492], ["O", "4e", 0.1419, 0.6258, 0.5276], ["O", "4e", 0.2188, 0.0826, 0.3336], ["O", "4e", 0.2489, 0.1885, 0.1977], ["O", "4e", 0.2457, 0.0604, 0.0013], ["O", "4e", 0.2661, 0.0063, 0.5062], ["O", "4e", 0.3079, 0.6037, 0.8695], ["O", "4e", 0.311, 0.7364, 0.6838], ["O", "4e", 0.3631, 0.1196, 0.8637], ["O", "4e", 0.3821, 0.2313, 0.0139], ["O", "4e", 0.4583, 0.0323, 0.2492]], "relaxed_in": "r²SCAN", "starting_structure": "a calculated one from the Materials Project"}, "ground_state": {"method": "r²SCAN", "program": "our DFT code", "energy_above_hull_meV_per_atom": 0, "magnetic_order": "none"}, "notes_on_the_results": {"notes": ["The band edges are HSE06's, by our DFT code, 5.7 eV apart. Aligned by the mean electrostatic potential, HSE06's valence-band top lies 0.86 eV below r²SCAN's, and its conduction-band bottom 0.45 eV above r²SCAN's, whose gap is 4.41 eV with the supercell's settings. Unless it is said below, a deep level stays put while those edges move, so its depth changes by that edge's shift.", "The defect's levels aren't settled, since at a charge of −1, −2 and −4 a run didn't finish or didn't settle.", "The study goes on without counting those runs of the defect, so none of the numbers below is settled. That leaves no calculated state at a charge of −4, though one there may be stable. It may lie far lower, so any formation energy below may be far too high, and any charge beyond those that were calculated is a guess. As the Fermi level rises through the gap, the defect's charge goes from 0 to −1, then −2, then −3. (0/−1) lies 1.11 eV above the valence-band top and 4.62 eV below the conduction-band bottom. (−1/−2) lies 2.46 eV above the valence-band top and 3.27 eV below the conduction-band bottom. (−2/−3) lies 3.00 eV above the valence-band top and 2.73 eV below the conduction-band bottom.", "At a charge of −3, with one unpaired electron and 61% of the atoms' spin on seven O, its 6 nearest O (at first 1.88 Å away) move by 0.1 to 0.4 Å outwards. At a charge of −2, with two unpaired electrons, its 6 nearest O (at first 1.88 Å away) move by 0.1 to 0.4 Å outwards. At a charge of −1, with one unpaired electron and 55% of the atoms' spin on three O, one O atom nearby moves 1.1 Å, and then has 1 O at 1.47 Å and 1 S at 1.64 Å, while one other O atom moves 1.0 Å towards the site. At a charge of 0, one O atom nearby moves 1.1 Å, and then has 1 O at 1.47 Å and 1 S at 1.64 Å, while one other O atom moves 1.0 Å towards the site.", "Formation energy, not settled: 3.49 eV with the Fermi level in mid-gap (5.65 eV at the valence-band top and −4.97 eV at the conduction-band bottom), under the conditions of growth that favour the defect most, with a chemical potential, counted from the element at 0 K, of −4.63 eV for Ge, in equilibrium with O₂ gas at 1000 K and 1 bar and solid SrS₄O₁₃ (structure by analogy). Under the conditions that favour it least, it costs 2.48 eV more. Where the energy is below zero, the defect would form until it had moved the Fermi level.", "At a charge of −3 the defect can capture a hole from the valence-band top, which frees 3.00 eV. Its luminescence isn't settled, since its levels aren't, so these numbers are only for information. The atoms then move, by 1.8 amu^½ Å in mass-weighted distance, and give 0.49 eV to phonons, so the emission peaks at 2.51 eV. Of that relaxation, 0.37 eV is the correction for the cell's size, mostly for the ions' polarisation beyond it. The motion and its forces are only those within the cell. By the forces that set off that motion, the phonons' mean energy is 66 meV, and so the Huang–Rhys factor is 7.4. That makes the band 0.42 eV wide at half its height in the cold, and 0.46 eV at 300 K. The two states' parabolas cross 3.2 eV up, which is the classical barrier to capture without light. Any error in HSE06's gap passes into these energies.", "At a charge of 0, −1, −2 and −4 at least one starting structure didn't settle, or rearranged the whole cell, and is left out. At a charge of −2 or above, the vacancy's holes can bond the anions around it in many ways. So further starting structures brought those anions together, or moved one towards the empty site. The most promising new structures, if any, were also relaxed in r²SCAN, and count where it finds them clearly lower. A still lower one isn't ruled out."], "on_the_method": {"known_error": "This sort of defect wasn't checked systematically, but donors' levels deeper than 0.1 eV were 0.4 eV from measured ones on average, and anion vacancies' 0.6 eV; formation energies were 0.5 eV off for Schottky and Frenkel pairs, nearly all in halides, and a like calculation of neutral oxygen vacancies was 0.8 eV off."}}, "run_times": {"this_property": ["Our DFT code, r²SCAN single point (78 atoms, 12 k-points): 10 s on 16 vCPUs (AMD EPYC).", "Our DFT code, HSE06 single point (78 atoms, 4 k-points): 4.5 min on 32 vCPUs (Intel Xeon).", "Our DFT code, r²SCAN single point with band energies (78 atoms, 20 k-points, bands at 4 k-points): 33 s on 16 vCPUs (Intel Xeon).", "Our DFT code, r²SCAN DFPT Γ-point phonons, permittivity and Born charges with their ground state (78 atoms, 12 k-points, further k-points of its own for the field's response): 10 min on 16 vCPUs (Intel Xeon).", "pydefect, finite-size charge corrections, 43 runs: 2 to 4 s each on 4 vCPUs, summing to 2.1 min.", "Its runs, timed or not, include those on the perfect crystal, and any on an element, but not those behind its hull of competing phases."]}}